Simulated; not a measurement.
{"formula": "Rb2CdThSe4", "space_group": "P2/m", "property": "spin–orbit splittings at the band edges", "method": {"name": "r²SCAN with spin–orbit coupling", "program": "dft", "known_error": "In our tests on 11 semiconductors with no atom heavier than tellurium, r²SCAN's split-off energies were typically 5% under the measured ones (in Carrier and Wei, arXiv:cond-mat/0403409), while its gaps are usually too narrow, and its spin splittings have had only one test against measurement (Sakano et al., arXiv:1205.3005)."}, "notes": ["The bands, and so the gap, were made self-consistent with spin–orbit coupling, with no atom moved.", "The crystal has an inversion, which with time reversal keeps every level twofold, so no band's spins are split.", "Coordinates of k are in the reciprocal axes of the conventional cell.", "The remaining notes are on the crystal's structure and ground state.", "The gap in r²SCAN+rVV10 is typically 20 to 30% too narrow, by our tests."], "structure": {"cell": {"a": 7.281, "b": 4.284, "c": 8.358, "beta": 108.44}, "sites": [["Rb", "1a", 0, 0, 0], ["Rb", "1e", 0.5, 0.5, 0], ["Cd", "1f", 0, 0.5, 0.5], ["Th", "1g", 0.5, 0, 0.5], ["Se", "2m", 0.2275, 0, 0.6916], ["Se", "2n", 0.2721, 0.5, 0.2925]], "relaxed_in": "r²SCAN+rVV10", "starting_structure": "a calculated one from the Alexandria database"}, "values": {"r²SCAN_gap_without_the_coupling_eV": 2.01, "r²SCAN_gap_with_the_coupling_eV": 2.0, "valence_top_at": "zone-boundary point k = (0.5, 0, 0)", "conduction_bottom_at": "Γ", "valence_spin_splitting_meV": 0, "valence_spin_splitting_coefficient_α_eV_Å": 0, "conduction_spin_splitting_meV": 0, "conduction_spin_splitting_coefficient_α_eV_Å": 0}, "ground_state": {"method": "r²SCAN+rVV10", "program": "dft", "energy_above_hull_meV_per_atom": 40, "magnetic_order": "none"}, "notes_on_the_results": {"notes": ["Without the coupling, neither edge is a threefold level that lies clear of the other bands, so no split-off energy is given."]}, "run_times": {"this_property": ["r²SCAN single point, 2 runs (8 atoms): 24 s (36 k-points) and 39 s (160 k-points) on 4 vCPUs (Intel Xeon).", "r²SCAN single point with band energies, 3 runs (8 atoms, 36 k-points): from 15 s (bands at 10 k-points) to 28 s (bands at 101 k-points) on 4 vCPUs (Intel Xeon), summing to 64 s.", "r²SCAN+SOC single point with band energies (8 atoms, 36 k-points, with a search for the band edges over many further k-points): 12 s on 16 vCPUs (Intel Xeon).", "Together these used 12 vCPU-minutes."]}}